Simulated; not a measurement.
{"formula": "BaSrZnWO6", "space_group": "F-43m", "property": "relaxed structure and formation energy", "method": {"name": "r²SCAN", "program": "dft", "known_error": "On oxides and halides in our tests, it missed measured formation enthalpies by 0.07 eV per atom and volumes by 1% on average. Its competing phases and elements may have used any of our builds. Put on one zero, their energies agreed within 0.13 meV per atom in nine of ten, but about one magnetic run in fifty ended in another state."}, "notes": ["The values with spin–orbit coupling rest on a further run, with no atom moved. All the others leave it out.", "The hull is built from a list of measured and predicted phases of these elements, in the same method. Most of those were relaxed by a learned potential and then loosely by DFT, which in a few left the potential's cell as it was.", "In our tests the cohesive energies of 22 transition metals missed by 0.4 eV per atom on average, and a compound carries its elements' errors in proportion.", "Our list of phases has no other structure of this formula, so none was compared.", "The relaxed crystal is itself among the listed phases, one from the Materials Project.", "In a wide-gap oxide of Ti, V, Nb, Ta, Mo or W, the gap in r²SCAN is typically 0 to 15% below the measured edge of absorption, by our tests."], "caution": "Some of these results are doubtful; see the notes after them.", "values": {"formation_energy_eV_per_atom": -2.694, "energy_above_hull_meV_per_atom": 13, "cohesive_energy_eV_per_atom": 5.73, "band_gap_eV": 3.38, "gap_is_direct": false, "least_direct_gap_eV": 3.56, "density_g_per_cm3": 7.29, "volume_Å3_per_atom": 12.99, "magnetic_order": "none", "formation_energy_with_spin_orbit_eV_per_atom": -2.689, "band_gap_with_spin_orbit_eV": 3.28, "least_direct_gap_with_spin_orbit_eV": 3.52, "dimensions_of_bonding": 3, "is_polar": false, "nearest_neighbours_Å": {"W–O": 1.92, "Zn–O": 2.1, "Ba–O": 2.84, "Sr–O": 2.84}, "neighbours": {"Ba": "12 O at 2.84 Å [BaO₁₂ cuboctahedron]", "Sr": "12 O at 2.84 Å [SrO₁₂ cuboctahedron]", "Zn": "6 O at 2.10 Å [ZnO₆ octahedron]", "W": "6 O at 1.92 Å [WO₆ octahedron]", "O": "1 W at 1.92 Å, 1 Zn at 2.10 Å (W–O–Zn 180°), 2 Sr at 2.84 Å and 2 Ba at 2.84 Å"}, "shortest_distances_of_other_pairs_Å": {"Ba–Zn": 3.48, "Ba–W": 3.48, "Sr–Zn": 3.48, "Sr–W": 3.48}, "lowest_mixture_of_other_formulas": [{"formula": "Ba2ZnWO6", "space_group": "Fm-3m", "share_of_atoms": 0.5, "formation_energy_eV_per_atom": -2.705, "structure_is_from": "the Materials Project"}, {"formula": "Sr2ZnWO6", "space_group": "P2_1/c", "share_of_atoms": 0.5, "formation_energy_eV_per_atom": -2.708, "structure_is_from": "the Materials Project"}], "energy_above_that_mixture_meV_per_atom": 13}, "measured": ["Measured on BaSrZnWO6 (Fm-3m): band gap 3.5 eV (powder, 295 K, diffuse reflectance)."], "structure": {"cell": {"a": 8.039}, "sites": [["Ba", "4a", 0, 0, 0], ["Sr", "4b", 0.5, 0.5, 0.5], ["Zn", "4c", 0.25, 0.25, 0.25], ["W", "4d", 0.75, 0.75, 0.75], ["O", "24g", 0.5111, 0.25, 0.25]], "relaxed_in": "r²SCAN", "before_relaxation": {"source": "a calculated one from the Materials Project", "space_group": "F-43m", "cell": {"a": 8.164}, "sites": [["Ba", "4a", 0, 0, 0], ["Sr", "4b", 0.5, 0.5, 0.5], ["Zn", "4c", 0.25, 0.25, 0.25], ["W", "4d", 0.75, 0.75, 0.75], ["O", "24g", 0.5104, 0.25, 0.25]]}}, "notes_on_the_results": {"notes": ["A learned potential took the relaxation's first steps, and DFT finished it. Its relaxation looked for no distortion of lower symmetry, except any that an order of spins or orbitals brings. A separate calculation of its harmonic phonons, in the same method, gave an imaginary mode. That may mean that the crystal would distort at 0 K. These values are for the structure as given.", "Through its 12 O, Ba shares faces with 6 Sr, 4 Zn and 4 W, and corners with 12 Ba. Through its 12 O, Sr shares faces with 6 Ba, 4 Zn and 4 W, and corners with 12 Sr. Through its 6 O, Zn shares faces with 4 Ba and 4 Sr, and corners with 6 W. Through its 6 O, W shares faces with 4 Ba and 4 Sr, and corners with 6 Zn.", "The formation energy is relative to bcc Ba, fcc Sr (ferromagnetic in r²SCAN, unlike the real metal; the moments lower that metal by about 8 meV per Sr atom), hcp Zn, bcc W and O₂ molecules.", "No moments survive from a start with parallel spins.", "The band gap is indirect, from L to X. The least direct gap lies at X."]}, "run_times": {"relaxation_and_ground_state": ["r²SCAN single point, 3 runs (10 atoms): from 6 s (4×4×4 k-mesh) to 34 s (7×7×7 k-mesh) on 4 vCPUs, summing to 48 s.", "r²SCAN relaxation (10 atoms, 4×4×4 k-mesh, 4 steps): 8 s on 4 vCPUs (Intel Xeon 6975P-C).", "r²SCAN single point with band energies, 2 runs (10 atoms, 4×4×4 k-mesh): 11 s (bands at 21 k-points) and 12 s (bands at 34 k-points) on 4 vCPUs (AMD EPYC).", "r²SCAN+SOC single point with band energies (10 atoms, 4×4×4 k-mesh, bands at 8 k-points): 17 s on 4 vCPUs (AMD EPYC).", "Together these used 6.4 vCPU-minutes."]}}